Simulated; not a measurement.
{"formula": "C24H20BCs", "space_group": "I-42m", "property": "phonon spectrum", "method": {"name": "harmonic phonons by finite displacements in r²SCAN+rVV10", "program": "The DFT code for the forces and phonopy 4.13 for the interpolation, with our own scripts for the force constants and sums", "known_error": "In our tests of r²SCAN on insulators without moments, the highest optical frequency at Γ, without any longitudinal shift, was typically 1.3% from the measured one (91 crystals) and the entropy at 298 K 1.2% (62), with nine in ten within about 6 and 4%, but one soft polar mode was 30% too low."}, "notes": ["The force constants are from frozen waves at 4 distinct wavevectors, on a superlattice that is at least 16 Å across.", "The LO–TO splitting is from Born charges and ε∞ found by perturbation theory with r²SCAN.", "The sums over the modes are given whether or not the crystal survives to each temperature, and leave out anharmonicity and thermal expansion.", "An instability between the calculated wavevectors could be missed, as could a weak one to a uniform strain.", "The Debye temperature is that of a Debye spectrum with the same mean frequency, and can lie far from the usual one, which rests on the sound waves.", "The dispersion's lines are in the reciprocal axes of the conventional cell, and run from Γ up to the wave that doubles the primitive cell. A point with * is interpolated, which is least sure for the lowest branches, and can make a real mode imaginary. At ζ = 0 the longitudinal modes have their shift for that direction. Only the lowest and the highest modes are listed, and … stands for the rest.", "Wavevectors q are in the reciprocal axes of the conventional cell. After ≡ comes the shortest equivalent one.", "The remaining notes are on the crystal's structure and ground state.", "The gap in r²SCAN+rVV10 is typically 20 to 30% too narrow, by our tests."], "caution": "Some of these results are doubtful; see the notes after them.", "structure": {"cell": {"a": 11.036, "c": 8.295}, "sites": [["Cs", "2a", 0, 0, 0], ["B", "2b", 0, 0, 0.5], ["C", "8i", 0.0829, 0.0829, 0.3785], ["C", "8i", 0.2116, 0.2116, 0.1347], ["C", "16j", 0.0408, 0.1933, 0.3154], ["C", "16j", 0.1032, 0.2568, 0.1963], ["H", "8i", 0.2408, 0.2408, 0.5393], ["H", "16j", 0.0447, 0.2295, 0.6418], ["H", "16j", 0.0662, 0.341, 0.1496]], "relaxed_in": "r²SCAN+rVV10", "starting_structure": "a measured one from the Crystallography Open Database"}, "values": {"has_imaginary_modes": null, "highest_frequency_cm-1": 3165, "optical_frequencies_at_gamma_cm-1": [59, 59, 70, 78, 88, 88, 96, 102, 102, 105, 113, 125, 143, 143, 148, 223, 223, 225, 244, 250, 272, 272, 283, 314, 395, 410, 410, 416, 473, 473, 498, 549, 610, 627, 627, 631, 635, 638, 638, 681, 729, 729, 734, 738, 756, 756, 763, 795, 862, 862, 871, 872, 880, 880, 882, 937, 937, 944, 953, 986, 994, 994, 999, 1010, 1011, 1013, 1014, 1014, 1015, 1015, 1020, 1046, 1046, 1046, 1048, 1080, 1092, 1092, 1096, 1126, 1135, 1135, 1166, 1173, 1173, 1173, 1175, 1197, 1197, 1198, 1201, 1298, 1316, 1316, 1317, 1348, 1350, 1355, 1355, 1449, 1451, 1451, 1458, 1500, 1500, 1504, 1505, 1582, 1588, 1588, 1591, 1604, 1604, 1607, 1609, 3127, 3127, 3127, 3129, 3130, 3132, 3133, 3133, 3158, 3158, 3158, 3158, 3159, 3161, 3161, 3162, 3163, 3164, 3164, 3165], "frequencies_at_zone_boundary_cm-1": {"q = (1/2, 1/2, 0)": [19, 24, 34, 51, 58, 68, 78, 80, 99, 100, 102, 104, 112, 115, 121, 137, 140, 150, 220, 222, 224, 239, 257, 266, 274, 282, 318, 395, 410, 410, 416, 473, 474, 497, 548, 611, 628, 629, 630, 634, 637, 638, 681, 729, 729, 730, 744, 756, 756, 764, 798, 862, 863, 869, 875, 878, 881, 882, 936, 937, 947, 948, 987, 995, 998, 998, 1008, 1010, 1013, 1014, 1014, 1015, 1017, 1019, 1045, 1046, 1047, 1048, 1084, 1092, 1093, 1094, 1125, 1133, 1134, 1167, 1172, 1173, 1175, 1175, 1197, 1198, 1200, 1202, 1296, 1316, 1316, 1319, 1349, 1351, 1354, 1355, 1446, 1451, 1455, 1456, 1500, 1501, 1504, 1504, 1584, 1588, 1588, 1589, 1604, 1604, 1607, 1609, 3127, 3127, 3127, 3130, 3131, 3132, 3132, 3134, 3158, 3158, 3158, 3159, 3159, 3161, 3162, 3162, 3163, 3164, 3164, 3165], "q = (0, 0, 1) ≡ (1, 0, 0)": [27, 28, 37, 37, 64, 64, 87, 94, 94, 97, 103, 112, 112, 116, 117, 134, 134, 153, 216, 223, 223, 237, 261, 268, 268, 282, 321, 395, 410, 410, 416, 474, 474, 497, 546, 610, 628, 628, 631, 635, 637, 637, 681, 724, 729, 729, 749, 756, 756, 766, 800, 863, 863, 867, 877, 880, 880, 884, 935, 935, 943, 952, 988, 996, 999, 999, 1005, 1010, 1010, 1013, 1013, 1015, 1019, 1020, 1044, 1046, 1046, 1050, 1088, 1091, 1094, 1094, 1124, 1132, 1132, 1168, 1171, 1174, 1175, 1175, 1197, 1197, 1200, 1203, 1294, 1316, 1316, 1320, 1348, 1353, 1353, 1353, 1445, 1454, 1455, 1455, 1501, 1501, 1503, 1505, 1586, 1588, 1588, 1588, 1604, 1604, 1607, 1609, 3127, 3127, 3127, 3129, 3130, 3132, 3132, 3134, 3158, 3158, 3159, 3159, 3159, 3161, 3161, 3162, 3163, 3164, 3164, 3165], "q = (1/2, 0, 1/2)": [28, 31, 47, 51, 56, 66, 75, 82, 90, 92, 110, 117, 117, 121, 122, 131, 133, 142, 220, 223, 223, 242, 255, 270, 272, 282, 318, 399, 410, 410, 413, 474, 474, 499, 544, 614, 628, 628, 631, 634, 638, 638, 680, 728, 729, 737, 739, 756, 757, 768, 791, 861, 862, 874, 875, 876, 880, 882, 936, 937, 946, 951, 991, 994, 997, 997, 1008, 1009, 1012, 1013, 1014, 1015, 1017, 1018, 1045, 1046, 1047, 1048, 1084, 1092, 1094, 1094, 1124, 1134, 1134, 1167, 1172, 1174, 1174, 1175, 1197, 1198, 1199, 1203, 1295, 1316, 1316, 1320, 1348, 1351, 1354, 1354, 1447, 1453, 1454, 1456, 1500, 1501, 1504, 1504, 1584, 1588, 1588, 1589, 1604, 1604, 1607, 1610, 3127, 3127, 3128, 3129, 3131, 3132, 3132, 3133, 3158, 3158, 3158, 3159, 3159, 3162, 3162, 3162, 3163, 3164, 3164, 3165]}, "dispersion_cm-1": {"(ζ, 0, 0)": {"ζ = 0": [0, 0, 0, 59, 59, 70, 78, 88, 88, 96, 102, 103, 105, 113, 125, 143, 143, "…", 3162, 3163, 3164, 3164, 3165], "ζ = 1/2*": [18, 32, 38, 45, 53, 70, 76, 89, 93, 99, 102, 104, 107, 118, 124, "…", 3162, 3163, 3164, 3164, 3165], "ζ = 1": [27, 28, 37, 37, 64, 64, 87, 94, 94, 97, 103, 112, 112, 116, 117, 134, 134, 153, 216, 223, 223, "…", 3161, 3161, 3162, 3163, 3164, 3164, 3165]}, "(ζ, ζ, 0)": {"ζ = 0": [0, 0, 0, 59, 59, 70, 78, 88, 88, 96, 102, 103, 105, 113, 125, 143, 143, "…", 3162, 3163, 3164, 3164, 3165], "ζ = 1/4*": [13, 15, 35, 48, 59, 73, 74, 84, 95, 97, 101, 103, 107, 115, 125, "…", 3162, 3163, 3164, 3164, 3165], "ζ = 1/2": [19, 24, 34, 51, 58, 68, 78, 80, 99, 100, 102, 104, 112, 115, 121, "…", 3162, 3163, 3164, 3164, 3165]}, "(0, 0, ζ)": {"ζ = 0": [0, 0, 0, 59, 59, 70, 78, 88, 88, 96, 102, 102, 107, 113, 126, 143, 143, 148, 223, 223, 225, 244, "…", 3161, 3161, 3162, 3163, 3164, 3164, 3165], "ζ = 1/2*": [18, 18, 49, 59, 59, 67, 75, 84, 91, 91, 109, 118, 118, 118, 124, 131, 131, 142, 220, 224, 224, "…", 3162, 3162, 3162, 3163, 3164, 3164, 3165], "ζ = 1": [27, 28, 37, 37, 64, 64, 87, 94, 94, 97, 103, 112, 112, 116, 117, 134, 134, 153, 216, 223, 223, "…", 3161, 3161, 3162, 3163, 3164, 3164, 3165]}}, "density_of_states": {"bin_width_cm-1": 200, "percent_of_modes": [13, 7, 5, 12, 11, 19, 7, 9, 3, 0, 0, 0, 0, 0, 0, 14]}, "mean_frequency_cm-1": 1170, "mean_frequency_by_element_cm-1": {"Cs": 70, "B": 824, "C": 830, "H": 1649}, "debye_temperature_of_the_mean_frequency_K": 2244, "widest_gap_cm-1": 1517, "branch_groups": [{"branches": 18, "range_cm-1": [0, 153], "kinetic_energy_percent": {"C": 71, "Cs": 17, "H": 11}}, {"branches": 3, "range_cm-1": [216, 225], "kinetic_energy_percent": {"C": 85, "H": 15}}, {"branches": 4, "range_cm-1": [237, 274], "kinetic_energy_percent": {"C": 88, "H": 12}}, {"branches": 1, "range_cm-1": [282, 284], "kinetic_energy_percent": {"C": 84, "H": 15}}, {"branches": 1, "range_cm-1": [314, 321], "kinetic_energy_percent": {"C": 86, "H": 14}}, {"branches": 1, "range_cm-1": [395, 399], "kinetic_energy_percent": {"C": 70, "H": 30}}, {"branches": 3, "range_cm-1": [409, 416], "kinetic_energy_percent": {"C": 71, "H": 29}}, {"branches": 2, "range_cm-1": [473, 474], "kinetic_energy_percent": {"C": 75, "H": 21}}, {"branches": 1, "range_cm-1": [497, 500], "kinetic_energy_percent": {"C": 75, "H": 17}}, {"branches": 1, "range_cm-1": [544, 549], "kinetic_energy_percent": {"C": 76, "H": 24}}, {"branches": 1, "range_cm-1": [610, 614], "kinetic_energy_percent": {"C": 76, "H": 13, "B": 12}}, {"branches": 6, "range_cm-1": [627, 639], "kinetic_energy_percent": {"C": 88}}, {"branches": 1, "range_cm-1": [680, 681], "kinetic_energy_percent": {"C": 91}}, {"branches": 4, "range_cm-1": [724, 749], "kinetic_energy_percent": {"H": 54, "C": 46}}, {"branches": 3, "range_cm-1": [755, 769], "kinetic_energy_percent": {"C": 52, "H": 43}}, {"branches": 1, "range_cm-1": [791, 800], "kinetic_energy_percent": {"C": 60, "H": 40}}, {"branches": 7, "range_cm-1": [861, 884], "kinetic_energy_percent": {"H": 52, "C": 27, "B": 21}}, {"branches": 4, "range_cm-1": [935, 954], "kinetic_energy_percent": {"H": 67, "C": 31}}, {"branches": 12, "range_cm-1": [986, 1020], "kinetic_energy_percent": {"H": 53, "C": 47}}, {"branches": 4, "range_cm-1": [1044, 1050], "kinetic_energy_percent": {"C": 64, "H": 35}}, {"branches": 4, "range_cm-1": [1080, 1096], "kinetic_energy_percent": {"H": 55, "C": 45}}, {"branches": 1, "range_cm-1": [1124, 1126], "kinetic_energy_percent": {"C": 73, "H": 27}}, {"branches": 2, "range_cm-1": [1132, 1135], "kinetic_energy_percent": {"C": 63, "H": 22, "B": 15}}, {"branches": 5, "range_cm-1": [1166, 1175], "kinetic_energy_percent": {"H": 77, "C": 19}}, {"branches": 4, "range_cm-1": [1197, 1203], "kinetic_energy_percent": {"H": 86, "C": 14}}, {"branches": 1, "range_cm-1": [1294, 1298], "kinetic_energy_percent": {"C": 66, "H": 34}}, {"branches": 3, "range_cm-1": [1316, 1320], "kinetic_energy_percent": {"C": 66, "H": 34}}, {"branches": 4, "range_cm-1": [1347, 1355], "kinetic_energy_percent": {"C": 57, "H": 43}}, {"branches": 4, "range_cm-1": [1445, 1458], "kinetic_energy_percent": {"C": 56, "H": 44}}, {"branches": 4, "range_cm-1": [1500, 1505], "kinetic_energy_percent": {"C": 55, "H": 45}}, {"branches": 4, "range_cm-1": [1582, 1591], "kinetic_energy_percent": {"C": 86, "H": 14}}, {"branches": 4, "range_cm-1": [1604, 1610], "kinetic_energy_percent": {"C": 89, "H": 11}}, {"branches": 8, "range_cm-1": [3127, 3134], "kinetic_energy_percent": {"H": 92}}, {"branches": 12, "range_cm-1": [3158, 3165], "kinetic_energy_percent": {"H": 92}}], "zero_point_energy_meV_per_atom": 217.5, "vibrational_free_energy_meV_per_atom": {"50 K": 217, "100 K": 216, "200 K": 211, "298 K": 203, "600 K": 161, "1000 K": 70}, "vibrational_entropy_J_per_K_mol_atoms": {"50 K": 1.4, "100 K": 3.3, "200 K": 6.5, "298 K": 9.3, "600 K": 17.4, "1000 K": 26.2}, "isochoric_heat_capacity_J_per_K_mol_atoms": {"50 K": 2.0, "100 K": 3.5, "200 K": 5.8, "298 K": 8.4, "600 K": 15.0, "1000 K": 19.2}, "isochoric_specific_heat_at_298_K_J_per_g_K": 0.857, "mean_on_site_force_constant_N_per_m": {"Cs": 51, "B": 479, "C": 758, "H": 225}, "rms_displacement_along_one_axis_at_298_K_Å": null, "rms_displacement_along_one_axis_at_0_K_Å": null, "rms_displacement_by_axis_at_298_K_Å": null}, "ground_state": {"method": "r²SCAN+rVV10", "program": "dft", "energy_above_hull_meV_per_atom": 133, "magnetic_order": "none"}, "notes_on_the_results": {"notes": ["The mode of 19 cm⁻¹ at q = (1/2, 1/2, 0) is within the calculation's noise of zero, and so might be imaginary.", "The optical frequencies at Γ are without the shift of the longitudinal modes, which takes none above the highest.", "The zone's boundary is listed only where a wave doubles the cell. The softest mode there has 62% of its kinetic energy on C and 31% on Cs, and moves the atoms mostly along c.", "A mode at Γ or on the zone's boundary is too soft, beside the calculation's noise, to be sure of its frequency or that it's real, so the displacements are unsettled and may be far off, and the sums at 50 to 200 K are less sure than the rest.", "The remaining notes are on the crystal's structure and ground state.", "Its volume ends 6% smaller than in the measured structure from which it began. The calculation leaves out thermal and zero-point expansion."]}, "run_times": {"this_property": ["r²SCAN+rVV10 single point (46 atoms, 24 k-points): 20 s on 4 vCPUs (AMD EPYC).", "r²SCAN+rVV10 single point, 167 runs: from 8 s (46 atoms, 24 k-points) to 35 s (92 atoms, 12 k-points) on 16 vCPUs, summing to 40 min.", "r²SCAN DFPT permittivity and Born charges with their ground state (46 atoms, 3×3×3 k-mesh, further k-points of its own for the field's response): 17 s on 16 vCPUs (AMD EPYC).", "phonopy, phonon spectrum and thermal properties from given force constants (46 atoms): 16 s on 4 vCPUs (AMD EPYC).", "phonopy, phonon density of states from given force constants (46 atoms): 7 s on 4 vCPUs (AMD EPYC).", "phonopy, phonon dispersion from given force constants (46 atoms): 3 s on 4 vCPUs (AMD EPYC).", "Together these used 11 vCPU-hours."]}}